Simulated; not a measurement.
{"film": "amorphous In–Zn oxide (In:Zn = 2:1)", "defect": "one added H", "method": "Plane-wave PAW DFT in VASP 6.6.1, with the potentials In_d, Ga_d_GW, Zn, O and H, at 450 eV, in a periodic amorphous cell of about 72 metal atoms, made self-consistent at the one k-point (¼, ¼, ¼). Each run begins with a rough one in PBEsol, which in a charged cell gives a BRMIX warning, as it starts from neutral atoms. Every run is a single point at a structure that r²SCAN relaxed in our DFT code, in a cell that a learned potential had quenched. A defect's structure is a minimum from a search about one site. It needn't be the lowest there, nor its charge the stable one. The cell has one defect for about 100 O, and a uniform background cancels any charge. Its O are matched to the perfect film's by the least movement, which also names any vacant site, and a distance from the defect is from the nearest of that site and its H. r²SCAN and LAK are meta-GGAs, and HSE06 is a screened hybrid. A quadrupole coupling, as NMR sees it, is C_Q = eQV_zz/h, where V_zz is the largest principal value in size of the electric field gradient at the nucleus, with the atoms at rest and no spin. η is that tensor's asymmetry, from 0 to 1, and near 1 the sign of C_Q means little. Q is 2.85783 for ²H, −25.58 for ¹⁷O, 772 for ¹¹⁵In, 107 for ⁷¹Ga and 122 for ⁶⁷Zn, in mb (Pyykkö, Mol. Phys. 116, 1328, 2018), the last good to 8%. The cores are frozen, so their polarisation is left out. The atoms described are any H, any hydroxyl's O, the nearest metal to any H on metal and, where electrons are trapped, the nearby metal or pair of metals whose spheres gain most s electrons in r²SCAN. Beside an H, those must also match the metals that hold the electrons in our DFT code. If that leaves no O or no metal, the most changed one is added, which is that within 4 Å whose 1s level the defect moves most, up or down. In, Ga and Zn count as bonded to O within 2.65, 2.35 and 2.5 Å, and to H within 2.45, 2.2 and 2.25, and H to O within 1.3.", "film's_making": "The film is modelled by 8 cubic, periodic and stoichiometric cells of 168 atoms, with no surface and no hydrogen of their own. A learned potential cooled each from a melt, at 30 K/ps from 1,900 to 700 K, at no pressure. Most compositions were cooled more slowly, but those like this one then tend to crystallise. r²SCAN relaxed the cells to zero pressure, though a cube keeps a shear stress of about 1 GPa, and aged them: it put a vacancy (neutral, and +2) or a proton at each O, or a hydride beside each metal atom, relaxed, undid that and relaxed again, and kept any form that was over 0.04 eV lower with no O–O or metal–metal bond. A wider search can still find lower ones. A sputtered or ALD film isn't made so, and its structure may differ.", "known_errors": "Against PySCF's r²SCAN with all electrons in 11 small molecules, the gradients at In, Ga and Zn were on average 10 to 12% too small with the usual potentials, and 2 to 4% with semicore ones, which free the next s and p shells. With either they were about 4% too small at O, and 3% too large at H. In four cells of amorphous InGaZnO₄, semicore potentials raised In's by 10%, Ga's by 9% and Zn's by 4%. No value here is corrected for that. In five defects' cells with the usual potentials, a cutoff of 600 eV or four k-points moved an element's in r²SCAN by under 1% on average. No larger cell was tried, and no second code has repeated a film.", "lab_check": "Against seven measured couplings of Zn, Ga and O in crystalline oxides and hydroxides, r²SCAN's median miss was 20%, which misses our bar of 15%, LAK's 20% and HSE06's 18%. r²SCAN's were 20 to 26% too small at three Ga, 43% at the one Zn, and up to 17% too large at three O. With semicore potentials, which we tried afterwards, its median miss was 18%. We found none at In or H, or in a film.", "series": "Quadrupole couplings: added H atoms in amorphous In–Zn oxide (In:Zn = 2:1)", "cell": {"name": "cell 1, site 108", "atoms_with_no_defect": "In48 Zn24 O96", "side_Å": 13.05, "film's_density_g/cm³": 6.48}, "charge": "−1", "hydrogen_is": "H on metal", "atoms_within_4_Å_of_the_defect_or_described_below,_by_their_numbers_in_this_cell,_xyz_in_Å": "H 168: 0.00 0.00 0.00; Zn 69: -0.73 -1.12 -0.90; Zn 51: -1.10 1.31 0.31; O 149: 1.73 -0.45 1.84; O 133: -2.28 -0.03 1.31; O 161: 0.21 2.40 -1.12; O 88: 0.86 -2.31 -1.13; O 108: -0.92 0.00 -2.63; O 155: 0.02 2.41 1.54; In 30: 0.93 1.16 -2.58; O 92: 2.70 0.78 -1.39; O 158: -2.36 -2.13 -0.83; Zn 58: 1.28 -3.00 0.62; In 46: 1.09 1.21 2.93; O 97: -2.42 2.15 -0.89; In 23: 3.40 0.17 0.67; In 21: -1.63 -1.59 2.66; In 8: 1.59 3.11 0.23; O 111: -0.01 -2.83 2.20; In 19: 2.66 -1.43 -1.98; O 85: 2.77 1.99 1.59; Zn 66: -2.60 1.00 -2.54; O 93: 1.52 -0.61 -3.59", "about_this_form": ["This form came from a search for H on metal, which usually isn't the lowest at this charge: in r²SCAN a hydroxyl beside a metal–metal bond is often lower."], "nuclei": [{"nucleus": "²H of atom 168", "is": "an H on metal", "neighbours_(and_how_many_O_each_metal_has)": "Zn at 1.61 Å (3 O), Zn at 1.74 Å (4 O); nearest O at 2.57 and 2.63 Å", "C_Q_MHz": {"r²SCAN": 0.053, "LAK": 0.055, "HSE06": 0.055}, "η": {"r²SCAN": 0.61, "LAK": 0.6, "HSE06": 0.62}}, {"nucleus": "¹⁷O of atom 111", "is": "the most changed O within 4 Å", "neighbours_(and_how_many_O_each_metal_has)": "Zn at 2.05 Å (4 O), In at 2.10 Å (5 O), In at 2.30 Å (6 O), In at 2.35 Å (6 O)", "from_the_defect_Å": 3.59, "in_the_perfect_film": "Zn at 2.05 Å (4 O), In at 2.11 Å (5 O), In at 2.27 Å (6 O), In at 2.28 Å (6 O)", "moved_from_there_Å": 0.16, "in_the_perfect_film_in_r²SCAN": {"C_Q_MHz": -3.55, "η": 0.86}, "C_Q_MHz": {"r²SCAN": -4.4, "LAK": -4.17, "HSE06": -4.59}, "η": {"r²SCAN": 0.48, "LAK": 0.46, "HSE06": 0.53}}, {"nucleus": "⁶⁷Zn of atom 69", "is": "the nearest metal to an H on metal", "neighbours": "O at 1.92, 1.99 and 2.07 Å; H at 1.61 Å; nearest metal Zn at 2.74 Å", "from_the_defect_Å": 1.61, "in_the_perfect_film": "O at 1.95, 1.96, 1.97 and 2.04 Å; nearest metal Zn at 3.05 Å", "moved_from_there_Å": 0.23, "in_the_perfect_film_in_r²SCAN": {"C_Q_MHz": -14.3, "η": 0.94}, "C_Q_MHz": {"r²SCAN": -22.6, "LAK": -23.3, "HSE06": -23.7}, "η": {"r²SCAN": 0.51, "LAK": 0.52, "HSE06": 0.5}}], "other_atoms_within_4_Å": {"columns": "the atom (and its neighbours), its distance from the defect in Å, C_Q in MHz in the perfect film in r²SCAN, the same here in r²SCAN, LAK and HSE06, and η here in r²SCAN", "rows": ["Zn 51 (4 O and 1 H, was 5 O) 1.74 21.3 12.5 12.6 12.5 0.24", "O 149 (In3) 2.57 4.06 4.09 3.77 4.33 0.60", "O 133 (In3Zn, was InZn2) 2.63 4.26 2.20 2.20 2.27 0.96", "O 161 (In2Zn2) 2.66 -2.14 2.95 2.83 3.15 0.91", "O 88 (In2Zn2) 2.71 1.44 1.20 1.17 1.20 0.27", "O 108 (In2Zn2) 2.79 -0.80 -0.57 -0.46 0.70 0.87", "O 155 (In3Zn) 2.86 -1.54 -1.21 -1.24 -1.24 0.75", "In 30 (5 O) 2.97 -212 -234 -232 -247 0.10", "O 92 (In4) 3.13 3.04 3.06 2.89 3.24 0.09", "O 158 (In2Zn2) 3.28 2.55 2.54 2.38 2.69 0.13", "Zn 58 (4 O) 3.32 -19.2 -20.6 -20.8 -21.6 0.74", "In 46 (6 O) 3.35 263 276 273 291 0.33", "O 97 (InZn3) 3.36 -0.86 1.17 1.10 1.24 0.16", "In 23 (6 O) 3.47 -193 -215 -214 -226 0.22", "In 21 (5 O) 3.50 289 271 269 289 0.83", "In 8 (5 O) 3.50 298 281 277 295 0.49", "In 19 (6 O) 3.61 -247 -227 -227 -239 0.55", "O 85 (In4) 3.76 -1.65 -1.37 -1.26 -1.42 0.67", "Zn 66 (4 O) 3.77 17.0 18.3 18.7 18.6 0.88", "O 93 (In3) 3.95 3.68 3.85 3.60 4.02 0.12"]}, "run_times": ["r²SCAN ground state, with core levels and field gradients, in VASP, 2 runs (168 to 169 atoms): 677 to 947 s each on 16 vCPUs (AMD EPYC).", "LAK ground state, with core levels and field gradients, in VASP (169 atoms): 842 s on 16 vCPUs (AMD EPYC).", "HSE06 ground state, with core levels and field gradients, in VASP (169 atoms): 3,449 s on 16 vCPUs (Intel Xeon)."]}